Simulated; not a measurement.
{"formula": "Fe0.233Ni0.767B", "space_group": "Cmcm", "property": "random alloy", "of": {"alloy": "Fe1-xNixB", "x": 0.767}, "method": {"name": "r²SCAN on a special quasirandom cell of 60 atoms, at 0 K and without the entropy of mixing", "program": "The DFT code, and icet 4.0 for the arrangement", "known_error": "We have no test on such alloys, and in our tests on eight alloys of two metals, the mixing energy missed the measured or fitted one by 17 meV per atom on average, and by 48 in Cu–Au."}, "notes": ["The cell's spins were started in the ferromagnetic order that was found for FeB. No other start was tried, so a lower state may exist, and a real alloy's spins may be disordered. The mixing energy is taken from each end member's own lowest state, which for NiB has no moments.", "In our tests on metals, r²SCAN made strong magnets' moments 14% too large on average, and gave moments to many that have no magnetic order, which can also shift a mixing energy.", "The distances are means over each shared site's 7 nearest atoms.", "r²SCAN puts the magnetic metals Cr, Fe and Co too low in energy beside many of their compounds, so one that has been made can seem unstable, most of all where that element is among its competing phases. In our tests, the formation energies of CoSb, Co₂P, Zr₂Co, HfCo₂, FeGe, FeSi and Cr₃Si lay about 0.1 to 0.2 eV per atom above measured ones, but those of Pt's alloys with Cr or Fe (CrPt₃, FePt, FePt₃ and Fe₃Pt) lay about as far below."], "structure": {"cell": {"a": 2.909, "b": 7.333, "c": 2.968}, "sites": [[{"Fe": 0.233, "Ni": 0.767}, "4c", 0, 0.1453, 0.25], ["B", "4c", 0, 0.431, 0.25]], "relaxed_in": "r²SCAN", "starting_structure": "one between the relaxed FeB and NiB, both begun in the structure of FeB, which is a calculated one from the Materials Project"}, "values": {"mixing_energy_meV_per_atom": 3.9, "interaction_parameter_eV_per_shared_site": 0.043, "formation_energy_eV_per_atom": -0.246, "net_spin_moment_μB_per_atom": 0.17, "mean_sizes_of_spin_moments_in_atomic_spheres_μB": {"Fe": 1.57}, "density_g_per_cm3": 7.22, "volume_Å3_per_atom": 7.91, "volume_above_vegards_law_percent": -0.3, "mean_nearest_neighbour_distances_Å": {"Fe–B": 2.13, "Ni–B": 2.15}}, "ground_state": {"method": "r²SCAN", "program": "dft", "energy_above_hull_meV_per_atom": 9}, "notes_on_the_results": {"notes": ["Among measured and predicted phases the hull is of Ni4B3 (Pnma), FeNiB2 (Amm2) and B, and lies 5 meV per atom below the end members in this structure, from which the mixing energy is taken.", "The mixing energy takes the end members on the cell's own k-points, and would be 3.8 meV per atom with them on their usual meshes. In our tests on small cells of metals, the k-points left errors of up to 4 meV per atom in the mixing energy.", "The structure is the supercell's average, in FeB's symmetry, and the atoms lie up to 0.05 Å from its sites. A learned potential took the relaxation's first steps, and DFT finished it.", "The formation energy is relative to ferromagnetic fcc Ni, ferromagnetic bcc Fe and α-rhombohedral B."]}, "run_times": {"this_property": ["r²SCAN single point, 12 runs: from 6 s (4 atoms, 270 k-points, spin-polarised) to 12 s (8 atoms, 720 k-points, spin-polarised, light settings) on 4 vCPUs (AMD EPYC), summing to 1.8 min.", "r²SCAN single point, 8 runs (spin-polarised): from 4 s (8 atoms, 720 k-points, light settings) to 7 s (8 atoms, 1,352 k-points) on 16 vCPUs (AMD EPYC), summing to 45 s.", "r²SCAN relaxation, 6 runs (spin-polarised): from 7 s (4 atoms, 1,200 k-points, 7 steps) to 17 s (16 atoms, 330 k-points, 9 steps) on 16 vCPUs (AMD EPYC), summing to 63 s.", "r²SCAN relaxation, 2 runs (4 atoms, 1,200 k-points): 6 s (2 steps) and 24 s (8 steps) on 4 vCPUs (AMD EPYC).", "r²SCAN single point with band energies (4 atoms, 6,912 k-points, bands at 1,002 k-points, spin-polarised): 8 s on 16 vCPUs (AMD EPYC).", "The learned potential PET-OMat, first guess at the structure, which DFT may not use (4 atoms): 8 s on 4 vCPUs (AMD EPYC).", "r²SCAN single point, 4 runs (4 atoms): from 6 s (270 k-points, spin-polarised) to 9 s (1,440 k-points, spin-polarised, light settings) on 4 vCPUs (AMD EPYC), summing to 31 s.", "r²SCAN single point, 3 runs: from 10 s (4 atoms, 3,150 k-points) to 8.2 min (60 atoms, 210 k-points, spin-polarised) on 16 vCPUs (AMD EPYC), summing to 8.7 min.", "r²SCAN relaxation (4 atoms, 1,200 k-points, 7 steps): 13 s on 4 vCPUs (AMD EPYC).", "r²SCAN relaxation, 2 runs: 17 s (4 atoms, 6,600 k-points, 9 steps) and 7.5 min (60 atoms, 100 k-points, spin-polarised, 5 steps) on 16 vCPUs (AMD EPYC).", "r²SCAN single point with band energies (4 atoms, 1,440 k-points, bands at 1,002 k-points): 10 s on 4 vCPUs (Intel Xeon).", "The learned potential PET-OMat, relaxations of the shaken end members, with the choice of their supercell (60 atoms): 31 s on 4 vCPUs (AMD EPYC).", "icet and the learned potential PET-OMat, search for a special quasirandom structure, and its relaxation to start DFT from (60 atoms): 36 s on 4 vCPUs (AMD EPYC).", "Together these used 5.2 vCPU-hours.", "Its runs, timed or not, include those on its pure end members."]}}